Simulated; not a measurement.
{"formula": "NiAuIn4", "space_group": "P4/mmm", "property": "relaxed structure and formation energy", "method": {"name": "r²SCAN", "program": "our DFT code", "known_error": "On alloys and other crystals with few anions or none in our tests, it missed measured formation enthalpies by 0.05 eV per atom and volumes by 1.5% on average. Its competing phases and elements may have used any of our builds. Put on one zero, their energies agreed within 0.13 meV per atom in nine of ten, but about one magnetic run in fifty ended in another state."}, "notes": ["A learned potential took the relaxation's first steps, and DFT finished it. No distortion of lower symmetry was looked for, except any that an order of spins or orbitals brings, so the crystal may be unstable against one.", "The values with spin–orbit coupling rest on a further run, with no atom moved. All the others leave it out. In our tests on six compounds, our DFT code and VASP differed by 0.01 eV per atom on average in the coupling's effect on the formation energy.", "The hull is built from a list of measured and predicted phases of these elements, in the same method. Most of those were relaxed by a learned potential and then loosely by DFT, which in a few left the potential's cell as it was.", "In our tests the cohesive energies of 22 transition metals missed by 0.4 eV per atom on average, and a compound carries its elements' errors in proportion.", "The states at the Fermi level are averaged over about 0.1 eV.", "The formation energy is relative to ferromagnetic fcc Ni, fcc Au and tetragonal In.", "Our list of phases has no other structure of this formula, so none was compared."], "values": {"formation_energy_eV_per_atom": -0.252, "energy_above_hull_meV_per_atom": 2, "cohesive_energy_eV_per_atom": 3.2, "band_gap_eV": 0.0, "states_at_fermi_level_per_eV_per_atom": 0.35, "unenhanced_sommerfeld_coefficient_mJ_per_K2_per_mol_of_atoms": 0.83, "density_g_per_cm3": 9.22, "volume_Å3_per_atom": 21.47, "magnetic_order": "none", "formation_energy_with_spin_orbit_eV_per_atom": -0.262, "band_gap_with_spin_orbit_eV": 0.0, "states_at_fermi_level_with_spin_orbit_per_eV_per_atom": 0.35, "dimensions_of_bonding": 3, "is_polar": false, "nearest_neighbours_Å": {"Ni–In": 2.68, "Au–In": 2.83}, "neighbours": {"Ni": "8 In at 2.68 Å [cube]", "Au": "8 In at 2.83 Å [cube]", "In": "2 Ni at 2.68 Å, 2 Au at 2.83 Å and 5 In (1 at 3.00 and 4 at 3.15 Å)"}, "lowest_mixture_of_other_formulas": [{"formula": "AuIn2", "space_group": "Fm-3m", "share_of_atoms": 0.5, "formation_energy_eV_per_atom": -0.312, "structure_is_from": "the Materials Project"}, {"formula": "Ni3In7", "space_group": "Im-3m", "share_of_atoms": 0.333, "formation_energy_eV_per_atom": -0.183, "structure_is_from": "the Materials Project"}, {"formula": "Ni2In3", "space_group": "P-3m1", "share_of_atoms": 0.167, "formation_energy_eV_per_atom": -0.223, "structure_is_from": "the Materials Project"}], "energy_above_that_mixture_meV_per_atom": 2}, "structure": {"cell": {"a": 4.45, "c": 6.503}, "sites": [["Ni", "1a", 0, 0, 0], ["Au", "1d", 0.5, 0.5, 0.5], ["In", "4i", 0, 0.5, 0.2305]], "relaxed_in": "r²SCAN", "before_relaxation": {"source": "a calculated one from the Alexandria database", "space_group": "P4/mmm", "cell": {"a": 4.525, "c": 6.576}, "sites": [["Ni", "1a", 0, 0, 0], ["Au", "1d", 0.5, 0.5, 0.5], ["In", "4i", 0, 0.5, 0.2315]]}}, "notes_on_the_results": {"notes": ["The relaxed crystal is itself among the listed phases, one from Alexandria.", "No lower state came from starting with parallel or opposed spins."]}, "run_times": {"relaxation_and_ground_state": ["The learned potential PET-OMat, first guess at the structure, which DFT may not use (6 atoms): 10 s on 4 vCPUs (AMD EPYC).", "Our DFT code, r²SCAN single point, 10 runs: from 9 s (6 atoms, 256 k-points, light settings) to 32 s (12 atoms, 128 k-points, spin-polarised, light settings) on 4 vCPUs (AMD EPYC), summing to 2.8 min.", "Our DFT code, r²SCAN relaxation (6 atoms, 294 k-points, 5 steps): 14 s on 4 vCPUs (AMD EPYC).", "Our DFT code, r²SCAN relaxation (6 atoms, 640 k-points, 4 steps): 8 s on 16 vCPUs (AMD EPYC).", "Our DFT code, r²SCAN single point with band energies (6 atoms, 384 k-points, bands at 179 k-points): 18 s on 4 vCPUs (AMD EPYC).", "Our DFT code, r²SCAN single point with density of states (6 atoms, 245 k-points, 1,960-point k-mesh for the density of states): 12 s on 4 vCPUs (AMD EPYC).", "Our DFT code, r²SCAN+SOC single point with density of states (6 atoms, 245 k-points, 1,960-point k-mesh for the density of states): 18 s on 16 vCPUs (AMD EPYC).", "Together these used 22 vCPU-minutes."]}}